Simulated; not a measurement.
{"formula": "NiCuGa2", "space_group": "Pnma", "property": "electric field gradients and quadrupole couplings", "method": {"name": "r²SCAN", "program": "our DFT code", "known_error": "In our tests on 74 crystals, 83 quadrupole couplings of various elements lay typically 10% from the measured ones, and within 25% four times in five, though small ones can be far off."}, "notes": ["The gradients are for atoms at rest. Vzz is the tensor's principal value of largest size. A coupling is the size of eQVzz/h, for the isotope's tabulated quadrupole moment Q (Stone, IAEA, INDC(NDS)-0833, 2021). A site's number counts its element's sites in the structure's order.", "The gradient at Ni is less sure than the known error says. In our repeats of gradients over 0.3 × 10²¹ V/m² that passed our other checks, our DFT code's and VASP's sizes differed by over a quarter at 17 of 48 sites of Ni and 12 of 44 of Ir, against 4% of all others."], "caution": "Some of these results are doubtful; see the notes after them.", "structure": {"cell": {"a": 5.03, "b": 3.798, "c": 10.901}, "sites": [["Ni", "4c", 0.0118, 0.25, 0.1789], ["Cu", "4c", 0.0355, 0.25, 0.4132], ["Ga", "4c", 0.1495, 0.25, 0.9532], ["Ga", "4c", 0.1773, 0.25, 0.696]], "relaxed_in": "r²SCAN", "starting_structure": "a calculated one from the Alexandria database"}, "values": {"sites": {"Ni": {"Vzz_1e21_V_per_m2": 2.47, "asymmetry": 0.64, "isotope": "61Ni", "quadrupole_coupling_size_MHz": 9.66, "highest_NQR_line_MHz": 5.15}, "Cu": {"Vzz_1e21_V_per_m2": -2.15, "asymmetry": 0.78, "Vzz_axis": "at 41° to its shortest bond (to Ga)", "isotope": "63Cu", "quadrupole_coupling_size_MHz": 11.4, "highest_NQR_line_MHz": 6.26}, "Ga1": {"Vzz_1e21_V_per_m2": 3.62, "asymmetry": 0.47, "isotope": "69Ga", "quadrupole_coupling_size_MHz": 15.0, "highest_NQR_line_MHz": 7.76}, "Ga2": {"Vzz_1e21_V_per_m2": -9.74, "asymmetry": 0.6, "isotope": "69Ga", "quadrupole_coupling_size_MHz": 40.3, "highest_NQR_line_MHz": 21.3}}}, "ground_state": {"method": "r²SCAN", "program": "our DFT code", "energy_above_hull_meV_per_atom": 106, "magnetic_order": "none"}, "notes_on_the_results": {"notes": ["By Löwdin's projections, Cu's d orbitals hold 9.71 electrons, and dxy + dx²−y² − (dxz + dyz)/2 − dz² is −0.02, with z along the axis of Vzz. These counts move charge from anions to cations, so they compare only between sites with like neighbours, and to about 0.03 electron. A positive imbalance makes Vzz more positive, but uneven p orbitals, which aren't counted, often outweigh it.", "At Ni, Ga1 and Ga2, a coarser mesh of k-points may change the gradient by up to a quarter, or by 0.04 × 10²¹ V/m² where it is small."]}, "run_times": {"this_property": ["Our DFT code, r²SCAN single point with electric field gradients, 2 runs (16 atoms): 20 s (420 k-points) and 44 s (864 k-points) on 16 vCPUs (Intel Xeon).", "Our DFT code, r²SCAN single point (16 atoms, 420 k-points): 42 s on 16 vCPUs (Intel Xeon).", "Together these used 28 vCPU-minutes."]}}